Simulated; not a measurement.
{"film": "amorphous In–Mg oxide (In:Mg = 5:1)", "defect": "one added H", "series": "Added H atoms in amorphous In–Mg oxide (In:Mg = 5:1), from site to site", "method": "Plane-wave PAW DFT in our DFT code, at the one k-point (¼, ¼, ¼) and at the film's own fixed lattice. r²SCAN found the structures, with the middle of a smooth cutoff at 330 eV in the searches and then at 540 eV. HSE06, DD-PBE0 and HISS are single points at those structures, at 510 eV. DD-PBE0 has 1/ε∞ = 0.254 of exact exchange, by the film's calculated ε∞, and HISS is a double range-separated hybrid. An even number of electrons was relaxed without spin, and then tested for a lower magnetic state in r²SCAN, but in the hybrids only at saddles with a narrow gap. \"HSE06, relaxed\" is no single point, but has each structure converged again in HSE06. At each charge DFT relaxed starting structures about the site, and for a full shell that stayed there a learned potential proposed more. The lowest form at the site was taken, which needn't be the lowest in the cell. Where hops were searched, it then settled, step by step, into any lower minimum that it reaches with its electrons kept, either over less than 0.2 eV or, if that minimum is no hop away, by a way no higher than its lowest hop. Values are for the settled form unless they say otherwise. H was searched throughout one sphere, of radius 3.5 Å about an O, so its forms lie at different places. At +1 it's a hydroxyl. At −1 it was searched as H⁻ on metal, and separately as a hydroxyl beside two electrons that metals trap within 4.2 Å of the H, and a level takes the lower of those in each method unless it says otherwise. That second search mostly began by drawing two metals together as the O between them made way, or by making room for a lone pair on any Sn, Sb or Ge. It had no learned potential, hops or settling, so how fast its form arises is unknown, and charge 0 wasn't started from it. A hop moves an O or H by over 1.5 Å to another site, or changes what an H is bonded to. It keeps any trapped electrons at every minimum and saddle on its way, and in r²SCAN has a barrier back of at least 0.15 eV. Its barrier is r²SCAN's highest saddle over the start, with no zero-point energy or correction for images. Where it has several, those within 0.1 eV of that one were tested too, and some lower ones, as where its prefactor is large. Its rate adds the waiting time over any of them that lengthens the wait by a quarter or more in some method. An untested one may still be the slowest. A rate is along that one way, and counts no time in any minimum but the start. A hop's end may fall further. A single hop may be undone, so these aren't the activation energies of diffusion. Climbing-image nudged elastic bands (NEBs) ran towards the likeliest neighbouring minima. A saddle was sought at each hump, and any that converged was relaxed down both sides, until saddles, or NEBs with no hump, joined the two ends, or a few rounds had run. The lowest hops found are given, with each sort of end in turn. Rates are from harmonic transition-state theory with quantum modes and no thermal expansion, times Skodje and Truhlar's tunnelling factor for a parabolic barrier. A prefactor is one saddle's rate divided by exp(−barrier/kT), so it includes the zero-point energy, which the barrier leaves out. Every method's rate has r²SCAN's prefactor, in which any other mode within 15 cm⁻¹ of zero counts as 15. The modes are the whole cell's, at the lower cutoff. Structures and charges are r²SCAN's. A metal counts as bonded to O and to H within 2.65 and 2.45 Å for In and 2.65 and 2.45 Å for Mg. A bond to O is broken or made if it passes that by 0.15 Å on both sides. Coordinates are in Å from the O, the vacant site, the H or the middle of two H.", "film's_making": "The film is modelled by 6 cubic and periodic cells of 145 atoms, with no surface and no hydrogen of their own. They're fully oxidised (In at +3, Mg at +2), so no cation dopes them, and they have no carriers. A learned potential cooled each from a melt, at 30 K/ps from 1,900 to 700 K, at no pressure. Its cations began mixed at random, and cells so small can't show whether they would separate. 2 more of this film's cells were dropped for beginning to crystallise. r²SCAN relaxed the cells to zero pressure, though a cube keeps a shear stress, mostly of 1 to 2 GPa, and aged them: it put a vacancy (neutral, and +2) or a proton at each O, or a hydride beside each metal atom, relaxed, undid that and relaxed again, and kept forms that were over 0.04 eV lower with no O–O or metal–metal bond. A wider search can still find lower ones. A sputtered or ALD film isn't made so, and its structure may differ.", "known_errors": "A random sample of defects was repeated, across some tens of amorphous oxides of In or Sn with various other cations. At the same structures, 55 r²SCAN barriers differed in VASP by 0.04 eV (root mean square; 5% of their mean). Against the RPA at the same structures, 227 barriers differed by 14% of their mean in r²SCAN, 8% in HSE06, 7% in DD-PBE0 and 18% in HISS (root mean squares). On average r²SCAN's were 7% lower, and HISS's 7% higher. The following tests are of the same methods in amorphous In–Ga–Zn oxides, and not in this film. At 34 sites r²SCAN's search was repeated with twice the effort and another seed. Of their 50 lowest barriers, 37 stayed within 0.05 eV. The rest moved by a median of 24%, and three several-fold, mostly as the defect began in another form. At the full cutoff and with opposite finite differences, 12 hops' r²SCAN prefactors moved by 0.08 of a decade (root mean square; 20%), but the harmonic approximation itself wasn't tested. Converged again in cells eight times as large, in r²SCAN at the lower cutoff, 61 barriers moved by 0.10 eV (root mean square; 12% of their mean), and most where the defect rearranges the film widely. Nine more had saddles whose filled level lay over r²SCAN's conduction edge or within 0.3 eV of it, and at least four of those ionised. Even with their electrons kept at the defect, the nine fell by 25% on average (17% in HSE06 at those structures), and two by over 75%. ", "lab_check": "Nothing that this method gives for defects in this film has been checked against measurements. Against six measured amorphous oxides with Sn or Mg, HSE06's gaps were on average 31% too narrow, and HISS's and DD-PBE0's 12 and 15% off (root mean squares). What follows is of the same method in oxides of In, Ga and Zn alone. We found no measurement of single hops in a film, or of H⁻'s, so only H⁺'s long-range diffusion was tested. For H⁺ in crystalline In₂O₃, HSE06's diffusivity at 450 °C was 6 times the measured one, within our bar of 30 times, but its activation energy was 44% (0.21 eV) too high, which misses our bar of 25%. In amorphous InGaZnO₄, HSE06's diffusivity (a geometric mean of eight cells) was off from four measured ones by a factor of 12 (from the logarithms' root mean square), within the bar of 30, being about 12 times too low at 100 °C and 19 times too high at 400. Its activation energy was 54% (0.44 eV) over the slope through those four, which misses the bar of 25%, and the other methods' were 46 to 68% over. The search was widened after the first comparison, in which HSE06 had a factor of 14 and 61%. The four are from one study, by way of a later paper's figure, of films rich in H whose ratio we took to be 1:1:1, and don't lie on one line: deuterium's slope up to 200 °C is 0.89 eV, and H's from 300 °C is 1.29. In crystalline ZnO, where we set no bar as measured slopes disagree, HSE06's diffusivity at 300 °C was about 85 times two measured ones, which traps may lower. Models of films' anneals and transistors' drift that were built on like calculations have missed their tests against measurements.", "cell": {"atoms": "In50 Mg10 O85", "side_Å": 12.35, "film's_density_g/cm³": 6.47}, "site": "cell 6, site 110, an O that was chosen at random, apart from its cell's others", "charges": [{"charge": "+1", "start": {"hydrogen_is": "a hydroxyl", "hydrogen": [{"nearest_O_Å": 0.994, "next_O_Å": 1.64, "between_those_O_Å": 2.6, "nearest_O's_metals": "Mg at 2.12 Å (5 O), In at 2.21 Å (6 O), In at 2.22 Å (6 O)", "Bader_charge_e": 0.61}]}, "search": "37 relaxations at neighbouring places, 40 NEBs and 43 saddles", "hops": [{"hop": "the proton moves to another O", "saddles_on_the_way": 8, "H_moves_Å": [3.5], "film's_change": {"furthest_move": "In by 1.63 Å", "move_over_0.5_Å": "6 In, 6 O and 1 Mg", "bonds_broken": "10 In–O and 2 Mg–O", "bonds_made": "10 In–O and 2 Mg–O"}, "saddle": {"its_unstable_mode_moves_most": "H", "hydrogen": [{"nearest_O_Å": 1.219, "next_O_Å": 1.22, "between_those_O_Å": 2.4, "nearest_O's_metals": "Mg at 2.07 Å (5 O), In at 2.24 Å (6 O), In at 2.28 Å (6 O), In at 2.36 Å (6 O)", "Bader_charge_e": 0.58}], "atoms_within_3.5_Å_of_the_moving_H_xyz": "H 0.00 0.00 0.00; O -0.78 -0.25 0.90; O 0.80 -0.18 -0.90; In -0.01 -2.09 -0.37; Mg 0.92 -0.21 2.09; In -1.28 1.93 0.71; In -0.65 0.35 -2.49; O 0.63 1.83 1.83; O -0.91 2.18 -1.45; In 2.82 0.23 -0.37; O -1.56 -1.49 -1.89; O 1.07 -2.20 1.59; O -3.07 0.79 -0.07; O 2.83 0.06 1.69; In -2.91 -0.53 1.67; O 2.54 2.38 -0.11", "imaginary_wavenumber_cm⁻¹": 914}, "end": {"hydrogen_is": "a hydroxyl", "hydrogen": [{"nearest_O_Å": 0.972, "next_O_Å": 2.41, "between_those_O_Å": 3.03, "nearest_O's_metals": "In at 2.22 Å (6 O), In at 2.31 Å (6 O), In at 2.41 Å (5 O)", "Bader_charge_e": 0.56}]}, "end_over_the_start_eV": {"r²SCAN": 0.89, "HSE06": 0.84, "DD-PBE0": 0.84, "HISS": 0.74, "HSE06, relaxed": 0.85}, "barrier_eV": {"r²SCAN": 1.4, "HSE06": 1.37, "DD-PBE0": 1.38, "HISS": 1.34, "HSE06, relaxed": 1.37}, "barrier's_range_across_methods": {"eV": 0.06, "percent_of_their_mean": 5}, "zero-point_change_eV": -0.09, "other_saddles_that_slow_it": [{"over_r²SCAN's_highest_eV": {"r²SCAN": -0.03, "HSE06": -0.1, "DD-PBE0": -0.12, "HISS": -0.22}, "imaginary_wavenumber_cm⁻¹": 44, "zero-point_change_eV": 0.02, "prefactor_THz": {"100 °C": 5.8, "250 °C": 7.2, "400 °C": 8.0}}, {"over_r²SCAN's_highest_eV": {"r²SCAN": -0.07, "HSE06": -0.03, "DD-PBE0": -0.03, "HISS": 0.01}, "imaginary_wavenumber_cm⁻¹": 44, "zero-point_change_eV": -0.01, "prefactor_THz": {"100 °C": 120.0, "250 °C": 130.0, "400 °C": 140.0}}, {"over_r²SCAN's_highest_eV": {"r²SCAN": -0.1, "HSE06": -0.09, "DD-PBE0": -0.09, "HISS": 0.0}, "imaginary_wavenumber_cm⁻¹": 48, "zero-point_change_eV": 0.01, "prefactor_THz": {"100 °C": 6.4, "250 °C": 6.7, "400 °C": 6.9}}], "rates": {"100 °C": {"prefactor_THz": 180.0, "log10_of_the_rate_per_second": {"r²SCAN": -5.8, "HSE06": -4.8, "DD-PBE0": -4.9, "HISS": -5.3, "HSE06, relaxed": -5.0}, "range_in_decades": 1.0, "H's_rate_over_D's": 1.2}, "250 °C": {"prefactor_THz": 72.0, "log10_of_the_rate_per_second": {"r²SCAN": -0.5, "HSE06": 0.1, "DD-PBE0": 0.1, "HISS": -0.2, "HSE06, relaxed": 0.1}, "range_in_decades": 0.6, "H's_rate_over_D's": 1.2}, "400 °C": {"prefactor_THz": 45.0, "log10_of_the_rate_per_second": {"r²SCAN": 2.4, "HSE06": 2.9, "DD-PBE0": 2.8, "HISS": 2.7, "HSE06, relaxed": 2.8}, "range_in_decades": 0.5, "H's_rate_over_D's": 1.2}}, "notes": ["Its rates, and H's over D's (in r²SCAN), count the other saddles given too, while the barrier and the prefactor beside them are those of r²SCAN's highest alone. A height over it is from single points at both saddles, as the search left them, with spin tested only at a narrow gap. Relaxed HSE06 takes HSE06's."]}, {"hop": "the proton moves to another O", "saddles_on_the_way": 4, "H_moves_Å": [1.8], "film's_change": {"furthest_move": "In by 1.77 Å", "move_over_0.5_Å": "6 In, 10 O and 1 Mg", "bonds_broken": "11 In–O and 2 Mg–O", "bonds_made": "11 In–O and 2 Mg–O"}, "saddle": {"its_unstable_mode_moves_most": "H", "hydrogen": [{"nearest_O_Å": 1.175, "next_O_Å": 1.27, "between_those_O_Å": 2.41, "nearest_O's_metals": "In at 2.09 Å (4 O), In at 2.23 Å (6 O), In at 2.64 Å (6 O)", "Bader_charge_e": 0.59}], "atoms_within_3.5_Å_of_the_moving_H_xyz": "H 0.00 0.00 0.00; O -0.65 -0.51 0.84; O 0.33 0.81 -0.93; In -1.86 0.90 -0.40; Mg 2.22 1.06 -0.01; In 0.37 0.20 2.51; O 2.40 -0.92 -0.45; O 0.13 -2.16 -1.45; In 1.17 -2.39 0.49; In 1.22 -0.64 -2.38; O 1.97 1.28 1.92; O -0.79 2.94 0.60; O -2.69 -0.54 -1.75; O 1.53 -1.53 2.55; In 0.07 3.09 -1.42", "imaginary_wavenumber_cm⁻¹": 838}, "end": {"hydrogen_is": "a hydroxyl", "hydrogen": [{"nearest_O_Å": 0.994, "next_O_Å": 1.83, "between_those_O_Å": 2.8, "nearest_O's_metals": "In at 2.13 Å (4 O), In at 2.27 Å (6 O), In at 2.36 Å (6 O)", "Bader_charge_e": 0.61}]}, "end_over_the_start_eV": {"r²SCAN": 1.06, "HSE06": 1.06, "DD-PBE0": 1.07, "HISS": 1.03, "HSE06, relaxed": 1.06}, "barrier_eV": {"r²SCAN": 1.41, "HSE06": 1.36, "DD-PBE0": 1.37, "HISS": 1.33, "HSE06, relaxed": 1.35}, "barrier's_range_across_methods": {"eV": 0.08, "percent_of_their_mean": 6}, "zero-point_change_eV": -0.1, "other_saddles_that_slow_it": [{"over_r²SCAN's_highest_eV": {"r²SCAN": -0.08, "HSE06": -0.02, "DD-PBE0": -0.03, "HISS": 0.02}, "imaginary_wavenumber_cm⁻¹": 44, "zero-point_change_eV": -0.01, "prefactor_THz": {"100 °C": 120.0, "250 °C": 130.0, "400 °C": 140.0}}, {"over_r²SCAN's_highest_eV": {"r²SCAN": -0.11, "HSE06": -0.09, "DD-PBE0": -0.09, "HISS": 0.01}, "imaginary_wavenumber_cm⁻¹": 48, "zero-point_change_eV": 0.01, "prefactor_THz": {"100 °C": 6.4, "250 °C": 6.7, "400 °C": 6.9}}], "rates": {"100 °C": {"prefactor_THz": 600.0, "log10_of_the_rate_per_second": {"r²SCAN": -4.9, "HSE06": -4.6, "DD-PBE0": -4.7, "HISS": -5.3, "HSE06, relaxed": -4.4}, "range_in_decades": 0.9, "H's_rate_over_D's": 1.7}, "250 °C": {"prefactor_THz": 220.0, "log10_of_the_rate_per_second": {"r²SCAN": 0.1, "HSE06": 0.4, "DD-PBE0": 0.3, "HISS": -0.1, "HSE06, relaxed": 0.5}, "range_in_decades": 0.6, "H's_rate_over_D's": 1.4}, "400 °C": {"prefactor_THz": 140.0, "log10_of_the_rate_per_second": {"r²SCAN": 2.9, "HSE06": 3.2, "DD-PBE0": 3.1, "HISS": 2.8, "HSE06, relaxed": 3.3}, "range_in_decades": 0.5, "H's_rate_over_D's": 1.3}}, "notes": ["Its rates, and H's over D's (in r²SCAN), count the other saddles given too, while the barrier and the prefactor beside them are those of r²SCAN's highest alone. A height over it is from single points at both saddles, as the search left them, with spin tested only at a narrow gap. Relaxed HSE06 takes HSE06's."]}, {"hop": "the proton moves to another O", "saddles_on_the_way": 5, "H_moves_Å": [1.2], "film's_change": {"furthest_move": "In by 1.61 Å", "move_over_0.5_Å": "7 In, 6 O and 1 Mg", "bonds_broken": "10 In–O and 2 Mg–O", "bonds_made": "11 In–O and 3 Mg–O"}, "saddle": {"its_unstable_mode_moves_most": "H", "hydrogen": [{"nearest_O_Å": 1.188, "next_O_Å": 1.26, "between_those_O_Å": 2.42, "nearest_O's_metals": "Mg at 1.94 Å (5 O), In at 2.01 Å (4 O), In at 2.22 Å (5 O)", "Bader_charge_e": 0.58}], "atoms_within_3.5_Å_of_the_moving_H_xyz": "H 0.00 0.00 0.00; O 0.60 0.15 1.01; O -0.31 -0.10 -1.22; Mg 1.80 0.09 -0.50; In -2.35 -0.41 -0.70; In -0.47 -1.02 2.24; O -1.37 2.10 0.26; O -1.49 -1.93 0.66; O 1.35 2.07 -0.65; In 0.46 2.36 1.21; O 1.82 -1.91 -0.81; In -0.60 2.07 -1.73; In 0.63 -1.65 -2.69; In 0.43 -3.29 0.15", "imaginary_wavenumber_cm⁻¹": 726}, "end": {"hydrogen_is": "a hydroxyl", "hydrogen": [{"nearest_O_Å": 1.009, "next_O_Å": 1.59, "between_those_O_Å": 2.53, "nearest_O's_metals": "Mg at 1.96 Å (6 O), In at 2.03 Å (5 O), In at 2.27 Å (6 O)", "Bader_charge_e": 0.59}]}, "end_over_the_start_eV": {"r²SCAN": 1.68, "HSE06": 1.51, "DD-PBE0": 1.52, "HISS": 1.31, "HSE06, relaxed": 1.52}, "barrier_eV": {"r²SCAN": 1.88, "HSE06": 1.77, "DD-PBE0": 1.77, "HISS": 1.64, "HSE06, relaxed": 1.77}, "barrier's_range_across_methods": {"eV": 0.23, "percent_of_their_mean": 13}, "zero-point_change_eV": -0.05, "rates": {"100 °C": {"prefactor_THz": 160.0, "log10_of_the_rate_per_second": {"r²SCAN": -11.1, "HSE06": -9.7, "DD-PBE0": -9.7, "HISS": -8.0, "HSE06, relaxed": -9.7}, "range_in_decades": 3.1, "H's_rate_over_D's": 3.4}, "250 °C": {"prefactor_THz": 84.0, "log10_of_the_rate_per_second": {"r²SCAN": -4.2, "HSE06": -3.1, "DD-PBE0": -3.1, "HISS": -1.9, "HSE06, relaxed": -3.1}, "range_in_decades": 2.2, "H's_rate_over_D's": 2.4}, "400 °C": {"prefactor_THz": 59.0, "log10_of_the_rate_per_second": {"r²SCAN": -0.3, "HSE06": 0.5, "DD-PBE0": 0.5, "HISS": 1.5, "HSE06, relaxed": 0.5}, "range_in_decades": 1.7, "H's_rate_over_D's": 2.0}}}], "notes": ["The search ended while the defect was still finding lower forms, so few of this one's hops were tried."]}, {"charge": "−1", "start": {"hydrogen_is": "H on metal", "hydrogen": [{"nearest_O_Å": 2.402, "its_metals": "In at 1.90 Å (4 O), In at 1.97 Å (5 O), In at 2.29 Å (5 O)", "Bader_charge_e": -0.46}]}, "search": "22 relaxations at neighbouring places, 16 NEBs and 22 saddles", "ionising": "It can give electrons to the conduction band, as it becomes a hydroxyl. In r²SCAN the lowest such way found has its top 0.60 eV over the start. That is only an upper bound, and has no rate, since the band lies well over its true edge at this k-point.", "hops": [{"hop": "from H on metal to a hydroxyl", "found_by": "the search from cell 6, site 125, which reached this same start", "saddles_on_the_way": 2, "H_moves_Å": [2.51], "film's_change": {"furthest_move": "O by 0.84 Å", "move_over_0.5_Å": "3 O, 2 In and 1 Mg", "bonds_broken": "5 In–O", "bonds_made": "3 In–O and 1 Mg–O"}, "saddle": {"its_unstable_mode_moves_most": "H", "hydrogen": [{"nearest_O_Å": 1.604, "its_metals": "In at 1.78 Å (3 O), In at 2.43 Å (5 O)", "Bader_charge_e": -0.08}], "atoms_within_3.5_Å_of_the_moving_H_xyz": "H 0.00 0.00 0.00; O 0.77 1.20 0.73; In -1.13 -1.20 -0.67; In 0.11 2.00 -1.37; O 1.55 0.60 -2.02; O -1.15 -1.13 2.19; O 1.74 -1.71 1.49; In -0.86 2.34 1.62; In 2.16 0.25 2.11; O -1.70 2.49 -0.40; O -1.21 -1.10 -2.79; O -1.00 -3.25 -0.03; In -0.05 -2.83 1.89; In 2.61 -2.16 -0.26; O -3.26 -0.89 -0.50; O -2.88 1.03 1.69", "imaginary_wavenumber_cm⁻¹": 356}, "end": {"hydrogen_is": "a hydroxyl", "hydrogen": [{"nearest_O_Å": 0.978, "next_O_Å": 1.9, "between_those_O_Å": 2.7, "nearest_O's_metals": "In at 2.15 Å (6 O), In at 2.20 Å (6 O), Mg at 2.60 Å (5 O)", "Bader_charge_e": 0.58}], "trapped_electrons": {"of_the_highest_filled_level": "In with 3 O has 24% (and gains 0.80 e)"}}, "end_over_the_start_eV": {"r²SCAN": -0.64, "HSE06": -0.78, "DD-PBE0": -0.75, "HISS": -0.65, "HSE06, relaxed": -0.81}, "barrier_eV": {"r²SCAN": 0.54, "HSE06": 0.5, "DD-PBE0": 0.5, "HISS": 0.55}, "barrier's_range_across_methods": {"eV": 0.05, "percent_of_their_mean": 9}, "zero-point_change_eV": -0.06, "rates": {"100 °C": {"prefactor_THz": 220.0, "log10_of_the_rate_per_second": {"HSE06": 7.6, "DD-PBE0": 7.5, "HISS": 7.0}, "range_in_decades": 0.6, "H's_rate_over_D's": 1.5}, "250 °C": {"prefactor_THz": 160.0, "log10_of_the_rate_per_second": {"HSE06": 9.4, "DD-PBE0": 9.4, "HISS": 9.0}, "range_in_decades": 0.5, "H's_rate_over_D's": 1.3}, "400 °C": {"prefactor_THz": 140.0, "log10_of_the_rate_per_second": {"HSE06": 10.4, "DD-PBE0": 10.4, "HISS": 10.1}, "range_in_decades": 0.4, "H's_rate_over_D's": 1.2}}, "notes": ["At the saddle, in r²SCAN, the highest filled level lies over the conduction edge or within 0.3 eV of it, so in a larger cell the band may take its electrons.", "At the saddle, relaxing in HSE06 led to another structure, with a move of 0.6 Å, so that has no value.", "At the end, in r²SCAN, HSE06 and relaxed HSE06, the highest filled level lies over the conduction edge or within 0.3 eV of it, so in a larger cell the band may take its electrons."]}, {"hop": "H moves among the metals", "saddles_on_the_way": 1, "H_moves_Å": [1.86], "film's_change": {"furthest_move": "O by 1.52 Å", "move_over_0.5_Å": "4 O and 1 Mg", "bonds_broken": "3 In–O", "bonds_made": "4 In–O and 1 Mg–O"}, "saddle": {"its_unstable_mode_moves_most": "O", "hydrogen": [{"nearest_O_Å": 2.416, "its_metals": "In at 1.80 Å (4 O), In at 1.97 Å (5 O), In at 2.45 Å (4 O)", "Bader_charge_e": -0.42}], "moving_O's_metals": "In at 2.07 Å (5 O), Mg at 2.16 Å (6 O), In at 2.23 Å (6 O), In at 2.59 Å (6 O)", "atoms_within_3.5_Å_of_the_moving_O_xyz": "O 0.00 0.00 0.00; In 0.55 -1.10 1.66; Mg -1.87 -0.72 -0.80; In 1.41 1.72 0.23; H 2.06 -1.44 0.45; In -1.86 1.16 1.39; O -1.92 -0.99 1.51; O 0.49 2.02 -1.72; O -2.45 1.26 -0.70; O -0.22 2.56 1.35; O 1.77 0.71 2.44; In 0.12 0.48 -3.08; O 3.15 0.67 -0.22; In 2.30 -1.97 -1.26; O -1.39 -0.94 -2.85; O -2.01 -2.70 -0.81", "imaginary_wavenumber_cm⁻¹": 81}, "end": {"hydrogen_is": "H on metal", "hydrogen": [{"nearest_O_Å": 2.269, "its_metals": "In at 1.73 Å (4 O), In at 2.06 Å (5 O)", "Bader_charge_e": -0.37}]}, "end_over_the_start_eV": {"r²SCAN": 0.51, "HSE06": 0.44, "DD-PBE0": 0.44, "HISS": 0.35, "HSE06, relaxed": 0.43}, "barrier_eV": {"r²SCAN": 0.73, "HSE06": 0.65, "DD-PBE0": 0.64, "HISS": 0.55, "HSE06, relaxed": 0.64}, "barrier's_range_across_methods": {"eV": 0.18, "percent_of_their_mean": 28}, "zero-point_change_eV": 0.02, "rates": {"100 °C": {"prefactor_THz": 4.2, "log10_of_the_rate_per_second": {"r²SCAN": 2.8, "HSE06": 3.9, "DD-PBE0": 3.9, "HISS": 5.2, "HSE06, relaxed": 4.0}, "range_in_decades": 2.4, "H's_rate_over_D's": 1.0}, "250 °C": {"prefactor_THz": 5.0, "log10_of_the_rate_per_second": {"r²SCAN": 5.7, "HSE06": 6.5, "DD-PBE0": 6.5, "HISS": 7.4, "HSE06, relaxed": 6.6}, "range_in_decades": 1.7, "H's_rate_over_D's": 1.0}, "400 °C": {"prefactor_THz": 5.5, "log10_of_the_rate_per_second": {"r²SCAN": 7.3, "HSE06": 7.9, "DD-PBE0": 7.9, "HISS": 8.6, "HSE06, relaxed": 8.0}, "range_in_decades": 1.3, "H's_rate_over_D's": 1.0}}}, {"hop": "H moves among the metals", "saddles_on_the_way": 1, "H_moves_Å": [3.46], "film's_change": {"furthest_move": "O by 1.05 Å", "move_over_0.5_Å": "1 O", "bonds_made": "1 In–O"}, "saddle": {"its_unstable_mode_moves_most": "H", "hydrogen": [{"nearest_O_Å": 2.105, "its_metals": "In at 1.73 Å (5 O), In at 1.82 Å (4 O), In at 2.41 Å (5 O)", "Bader_charge_e": -0.38}], "atoms_within_3.5_Å_of_the_moving_H_xyz": "H 0.00 0.00 0.00; In -0.81 0.82 1.28; In -0.20 -1.61 -0.83; O 1.16 1.73 0.33; O 1.60 -0.58 -1.33; O -1.79 -1.32 0.47; In 0.68 1.60 -1.67; Mg 2.80 0.48 0.10; O -2.53 1.41 -0.01; O -1.15 1.19 -2.62; O 1.56 0.36 2.99", "imaginary_wavenumber_cm⁻¹": 598}, "end": {"hydrogen_is": "H on metal", "hydrogen": [{"nearest_O_Å": 2.435, "its_metals": "In at 1.99 Å (5 O), In at 1.99 Å (4 O)", "Bader_charge_e": -0.46}]}, "end_over_the_start_eV": {"r²SCAN": 0.27, "HSE06": 0.29, "DD-PBE0": 0.29, "HISS": 0.31, "HSE06, relaxed": 0.28}, "barrier_eV": {"r²SCAN": 1.33, "HSE06": 1.39, "DD-PBE0": 1.4, "HISS": 1.52, "HSE06, relaxed": 1.38}, "barrier's_range_across_methods": {"eV": 0.19, "percent_of_their_mean": 13}, "zero-point_change_eV": -0.02, "rates": {"100 °C": {"prefactor_THz": 65.0, "log10_of_the_rate_per_second": {"r²SCAN": -4.2, "HSE06": -5.0, "DD-PBE0": -5.1, "HISS": -6.7, "HSE06, relaxed": -4.9}, "range_in_decades": 2.5, "H's_rate_over_D's": 1.1}, "250 °C": {"prefactor_THz": 72.0, "log10_of_the_rate_per_second": {"r²SCAN": 1.0, "HSE06": 0.4, "DD-PBE0": 0.4, "HISS": -0.8, "HSE06, relaxed": 0.5}, "range_in_decades": 1.8, "H's_rate_over_D's": 1.2}, "400 °C": {"prefactor_THz": 77.0, "log10_of_the_rate_per_second": {"r²SCAN": 3.9, "HSE06": 3.5, "DD-PBE0": 3.4, "HISS": 2.5, "HSE06, relaxed": 3.5}, "range_in_decades": 1.4, "H's_rate_over_D's": 1.2}}}]}], "note_on_the_runs": "A run of rough relaxations has up to four, with the time of all and the steps of the longest.", "run_times": ["rough r²SCAN relaxations of a search, in our DFT code, 28 runs (146 atoms): 154 to 1,488 s each on 4 vCPUs (AMD EPYC, Intel Xeon).", "rough r²SCAN bands, with their saddles and descents, in our DFT code, 75 runs (146 atoms): 127 to 5,663 s each on 4 vCPUs (AMD EPYC, Intel Xeon).", "r²SCAN saddle search and single point, in our DFT code, 9 runs (146 atoms): 150 to 735 s each on 8 vCPUs (AMD EPYC, Intel Xeon).", "single points in HSE06, DD-PBE0, HISS, with the search for lower states, in our DFT code, 14 runs (146 atoms): 36 to 60 s each on one H100.", "HSE06 saddle search and single point, in our DFT code, 7 runs (146 atoms): 26 to 46 s each on one H100.", "r²SCAN relaxation and single point, in our DFT code, 7 runs (146 atoms): 148 to 610 s each on 8 vCPUs (AMD EPYC, Intel Xeon).", "HSE06 relaxation and single point, in our DFT code, 7 runs (146 atoms): 21 to 33 s each on one H100.", "the whole cell's rough r²SCAN force constants, by finite differences, in our DFT code, 15 runs (146 atoms): 133 to 226 s each on one H100.", "single points in r²SCAN, HSE06, DD-PBE0, HISS, with the search for lower states, in our DFT code, 7 runs (146 atoms): 37 to 84 s each on one H100."]}